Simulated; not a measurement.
{"formula": "Ag2ZrSeS2", "space_group": "C2/m", "property": "band gap", "method": {"name": "HSE06, without phonons or spin–orbit coupling, but for the values that name the coupling", "program": "dft", "known_error": "In our tests on nine compounds of Cu with an early transition metal, HSE06 was usually too wide, by 0.3 eV on average, and in two such oxides of Ag it was within 0.25."}, "notes": ["HSE06's band edges were sought on its k-mesh, at points where the ground state's bands lie at or near their edges, and where its own levels pointed to a narrower gap. So a place that symmetry doesn't fix is usually taken from those bands, and is only rough.", "Coordinates of k are in the reciprocal axes of the conventional cell."], "values": {"band_gap_eV": 1.67, "gap_type": "indirect", "valence_top_at": "near k = (0, 0.13, 0)", "conduction_bottom_at": "zone-boundary point k = (0, 0, 0.5)", "least_direct_gap_eV": 1.79, "least_direct_gap_at": "zone-boundary point k = (1, 0, 0)", "band_gap_with_spin_orbit_eV": 1.66}, "structure": {"cell": {"a": 19.573, "b": 3.894, "c": 7.227, "beta": 90.34}, "sites": [["Ag", "4i", 0.024, 0, 0.1871], ["Ag", "4i", 0.3045, 0, 0.5083], ["Zr", "4i", 0.3524, 0, 0.9356], ["Se", "4i", 0.2392, 0, 0.1983], ["S", "4i", 0.1029, 0, 0.8711], ["S", "4i", 0.4197, 0, 0.654]], "relaxed_in": "r²SCAN", "starting_structure": "a calculated one from the Open Quantum Materials Database"}, "ground_state": {"method": "r²SCAN", "program": "dft", "energy_above_hull_meV_per_atom": 78, "band_gap_eV": 1.17, "magnetic_order": "none"}, "notes_on_the_results": {"notes": ["The gap with spin–orbit coupling is HSE06's, less the 0.01 eV that the coupling takes from the gap in r²SCAN on this structure."]}, "run_times": {"this_property": ["HSE06 single point with band energies (12 atoms, 64 k-points, bands at 8 k-points): 35 s on 16 vCPUs (AMD EPYC).", "r²SCAN+SOC single point with band energies (12 atoms, 36 k-points, with a search for the band edges over many further k-points): 14 s on 16 vCPUs (AMD EPYC).", "Together these used 13 vCPU-minutes.", "Of these, the runs added for a study of the band edges with spin–orbit coupling (methods run: r²SCAN+SOC) used 3.7 vCPU-minutes.", "A calculation may also rest on runs that weren't added for it."]}}